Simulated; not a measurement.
{"formula": "Cs5H3Br2", "space_group": "C2/m", "property": "electric field gradients and quadrupole couplings", "method": {"name": "r²SCAN+rVV10", "program": "dft", "known_error": "In our tests on 74 crystals, 83 quadrupole couplings of various elements lay typically 10% from the measured ones, and within 25% four times in five, though small ones can be far off."}, "notes": ["The gradients are for atoms at rest. Vzz is the tensor's principal value of largest size. A coupling is the size of eQVzz/h, for the isotope's tabulated quadrupole moment Q (Stone, IAEA, INDC(NDS)-0833, 2021). A site's number counts its element's sites in the structure's order.", "Our tests had no ²H.", "The remaining notes are on the crystal's structure and ground state.", "The gap in r²SCAN+rVV10 is typically 20 to 30% too narrow, by our tests."], "caution": "Some of these results are doubtful; see the notes after them.", "values": {"sites": {"Cs1": {"Vzz_1e21_V_per_m2": -7.99, "asymmetry": 0.2, "isotope": "133Cs", "quadrupole_coupling_size_MHz": 0.663, "highest_NQR_line_MHz": 0.141}, "Cs2": {"Vzz_1e21_V_per_m2": -2.41, "asymmetry": 0.72, "isotope": "133Cs", "quadrupole_coupling_size_MHz": 0.2, "highest_NQR_line_MHz": 0.04}, "Cs3": {"Vzz_1e21_V_per_m2": -2.04, "asymmetry": 0.32, "isotope": "133Cs", "quadrupole_coupling_size_MHz": 0.169, "highest_NQR_line_MHz": 0.036}, "H1": {"Vzz_1e21_V_per_m2": 0.014, "asymmetry": 0.7, "isotope": "2H", "quadrupole_coupling_size_MHz": 0.001, "highest_NQR_line_MHz": 0.0009}, "H2": {"Vzz_1e21_V_per_m2": -0.021, "asymmetry": 1.0, "isotope": "2H", "quadrupole_coupling_size_MHz": 0.0014, "highest_NQR_line_MHz": 0.0014}, "Br": {"Vzz_1e21_V_per_m2": -0.32, "asymmetry": 0.98, "isotope": "79Br", "quadrupole_coupling_size_MHz": 2.41, "highest_NQR_line_MHz": 1.39}}}, "structure": {"cell": {"a": 16.575, "b": 4.714, "c": 11.822, "beta": 125.26}, "sites": [["Cs", "2a", 0, 0, 0], ["Cs", "4i", 0.0827, 0, 0.4112], ["Cs", "4i", 0.304, 0, 0.1854], ["H", "2d", 0, 0.5, 0.5], ["H", "4i", 0.1153, 0, 0.8753], ["Br", "4i", 0.3289, 0, 0.7321]], "relaxed_in": "r²SCAN+rVV10", "starting_structure": "a calculated one from the Alexandria database"}, "ground_state": {"method": "r²SCAN+rVV10", "program": "dft", "energy_above_hull_meV_per_atom": 34, "magnetic_order": "none"}, "notes_on_the_results": {"notes": ["By Löwdin's projections, Br's p orbital along the axis of Vzz holds 1.81 electrons, and the two across it 1.81 each on average. These counts move charge from anions to cations, so they compare only between sites with like neighbours, and to about 0.03 electron. In our tests an imbalance of under 0.2 electron followed the gradient poorly.", "Where the asymmetry is near 1, Vzz's sign and axis say little."]}, "run_times": {"this_property": ["r²SCAN+rVV10 single point with electric field gradients (10 atoms, 108 k-points): 9 s on 16 vCPUs (Intel Xeon).", "r²SCAN+rVV10 single point (10 atoms, 108 k-points): 6 s on 16 vCPUs (AMD EPYC).", "Together these used 4.0 vCPU-minutes."]}}